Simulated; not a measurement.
{"material": "amorphous Co₅₆Si₁₆Zr₁₅B₁₃", "nominal_atomic_percent": {"B": 13.0, "Co": 56.0, "Si": 16.0, "Zr": 15.0}, "how_its_cells_were_made": "The learned potential PET-OMat-S 1.0 cooled 4 melts of about 100 atoms (starting temperature 3100 to 3500 K) at 86 to 97 K/ps, with its pressure corrected to DFT's, to 45% of their starting temperature, and then to 300 K in a few ps. VASP, in r²SCAN at one k-point, with collinear spin from a ferromagnetic start, then relaxed each glass's atoms and volume at 0 K. So fast a quench leaves more disorder than a real glass has, and the composition may really crystallise or unmix.", "cell": "Number 3 of 3. One cell's values scatter about the glass's.", "atoms_in_the_cell": {"B": 13, "Co": 55, "Si": 16, "Zr": 15}, "structure": {"method": "A learned potential's quench, relaxed in r²SCAN by VASP.", "cubic_cell_side_angstrom": 10.529, "positions_angstrom": {"B": [[3.21, 9.66, 10.05], [2.39, 3.48, 0.05], [4.54, 0.13, 3.15], [1.54, 5.03, 2.83], [10.47, 5.16, 5.57], [4.69, 4.08, 2.54], [8.75, 7.82, 5.23], [1.38, 1.66, 7.38], [7.45, 9.88, 2.07], [3.62, 7.54, 1.5], [9.28, 10.18, 2.53], [1.87, 9.86, 2.76], [8.28, 1.3, 8.19]], "Co": [[0.69, 1.72, 5.53], [10.18, 0.75, 7.79], [5.8, 4.32, 4.18], [8.62, 4.08, 2.55], [4.42, 2.2, 3.27], [2.28, 8.88, 1.08], [7.12, 2.91, 8.24], [8.54, 1.24, 1.63], [7.72, 3.23, 0.47], [6.79, 2.72, 2.67], [6.83, 4.91, 9.43], [5.11, 8.25, 5.95], [0.55, 3.91, 4.14], [6.4, 4.92, 1.83], [0.04, 7.73, 5.99], [5.94, 9.15, 3.26], [1.34, 5.39, 0.82], [0.91, 2.12, 9.39], [4.62, 0.63, 10.05], [0.52, 0.98, 2.88], [3.69, 5.42, 1.32], [7.61, 0.26, 6.78], [5.26, 0.32, 5.02], [1.47, 9.96, 6.5], [7.05, 7.45, 1.87], [9.15, 1.88, 9.77], [7.62, 0.44, 3.81], [9.39, 4.18, 9.35], [3.48, 7.33, 10.04], [4.98, 6.75, 2.69], [8.8, 6.05, 6.09], [1.61, 6.11, 5.0], [8.22, 8.22, 7.16], [8.37, 8.58, 3.43], [8.77, 8.76, 0.96], [3.44, 5.09, 9.44], [3.16, 2.66, 8.84], [2.78, 0.26, 4.25], [0.22, 5.76, 7.5], [4.22, 9.17, 8.39], [2.1, 6.93, 2.68], [4.62, 5.36, 6.14], [0.23, 8.91, 2.62], [1.69, 8.78, 9.12], [8.5, 4.25, 4.73], [9.78, 7.76, 9.4], [3.31, 4.73, 3.94], [3.04, 1.55, 6.32], [8.41, 9.94, 9.16], [2.44, 0.44, 8.62], [2.58, 3.46, 2.04], [5.93, 0.75, 1.82], [3.65, 8.81, 3.13], [7.35, 7.65, 9.69], [1.16, 4.33, 9.15]], "Si": [[8.49, 6.14, 8.3], [7.06, 9.24, 5.27], [6.99, 1.06, 10.24], [3.65, 9.89, 6.31], [10.32, 9.1, 7.77], [1.63, 8.51, 4.49], [5.59, 6.3, 0.25], [6.96, 4.72, 6.67], [4.36, 3.13, 5.44], [4.92, 3.97, 8.0], [2.27, 2.41, 4.09], [0.45, 7.56, 0.85], [6.45, 9.27, 8.19], [9.36, 2.19, 3.92], [1.32, 6.54, 9.36], [3.79, 6.94, 4.61]], "Zr": [[5.48, 6.77, 8.09], [0.08, 3.11, 1.26], [5.49, 9.04, 0.49], [2.91, 1.02, 1.29], [2.56, 7.42, 7.08], [6.94, 2.31, 5.35], [9.6, 3.17, 6.92], [8.66, 5.87, 0.59], [10.03, 6.46, 3.42], [2.15, 4.09, 6.66], [5.22, 1.18, 7.79], [0.1, 10.37, 0.15], [5.03, 3.17, 0.23], [9.78, 10.16, 5.11], [6.78, 6.57, 4.53]]}}, "density": {"method": "The volume that VASP's r²SCAN gave after the learned potential's quench.", "known_error": "Against 31 measured amorphous metals it was 3% high on average, and its root-mean-square error in a change was 9%.", "g_per_cm3": 7.4}}